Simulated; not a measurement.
{"formula": "CoTiF6", "space_group": "R-3", "property": "a calculation that gave no result", "of": {"calculation": "a core-hole calculation", "settings": {"element": "Co"}}, "method": {"name": "a core-hole calculation in r²SCAN, for the crystal as relaxed in r²SCAN+U (U = 2.3 eV on Co and 1.4 eV on Ti)", "program": "VASP 6.6.1"}, "notes": ["The remaining notes are on the crystal's structure and ground state.", "In our tests on five chlorides and bromides, the gap in r²SCAN with a U was up to 1.5 eV too narrow. We have tested no fluoride, whose gap may be several eV too narrow.", "r²SCAN+U can choose the wrong magnetic order, or give one to a crystal that really has none."], "structure": {"cell": {"a": 5.193, "c": 13.442}, "sites": [["Co", "3a", 0, 0, 0], ["Ti", "3b", 0, 0, 0.5], ["F", "18f", 0.0161, 0.4011, 0.2472]], "relaxed_in": "r²SCAN+U (U = 2.3 eV on Co and 1.4 eV on Ti)", "starting_structure": "a calculated one, made by putting other elements into a structure from the Materials Project or the Crystallography Open Database and relaxing it with the learned potential PET-OMat"}, "ground_state": {"method": "r²SCAN+U", "program": "our DFT code", "energy_above_hull_meV_per_atom": 0, "magnetic_order": "antiferromagnetic"}, "notes_on_the_results": {"notes": ["The electrons did not reach self-consistency."]}, "run_times": {"this_calculation": ["VASP, r²SCAN ground state with its core levels (16 atoms, 256 k-points, spin-polarised): 56 min on 16 vCPUs (AMD EPYC).", "VASP, r²SCAN ΔSCF core-level binding energy from a ground state and a core-hole run, with its SCF unconverged (64 atoms, 2×2×2 k-mesh, spin-polarised): 5.5 h on 16 vCPUs (Intel Xeon).", "Together these used 103 vCPU-hours."]}}